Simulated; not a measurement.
{"material": "A free film of polar orthorhombic (Pca2₁) Hf0.5Zr0.5O2 with (100) faces, 5 layers of cations thick, at its crystal's own lattice, bare", "series": ["A free film of polar orthorhombic (Pca2₁) Hf0.5Zr0.5O2 with (100) faces, at its crystal's own lattice, bare. What changes is the thickness.", "A free film of a compound in the phase polar orthorhombic (Pca2₁) with (100) faces, 5 layers of cations thick, at its crystal's own lattice, bare. What changes is the compound.", "A free film of Hf0.5Zr0.5O2 with faces that come from the fluorite cube's {100}, 5 layers of cations thick, at its crystal's own lattice, bare. What changes is the phase and its face."], "method": "Plane-wave PAW DFT in VASP 6.6.1, with static nuclei and a 600 eV cutoff, on a neutral periodic film of Zr5Hf5O20 with 14 Å of vacuum and a dipole correction. It was cut from the crystal's r²SCAN+rVV10 structure (indexed on a cell of 5.248, 5.039 and 5.061 Å at 90.0°, 90.2° and 90.0°), with a face of 5.039 × 5.061 Å at 90.0°. Hf and Zr fill alternate planes, which cross the film. Energies are on a 2×2 k-mesh that is shifted off Γ. Levels are on a 2×2 one with Γ, which can miss a band's edge, and so are HSE06's energies, as differences from r²SCAN+rVV10's. One-shot HSE06 is HSE06's energy and levels on r²SCAN+rVV10's orbitals, without self-consistency. There is no vibrational energy, substrate or electrode. The learned potential PET-MAD, with an electrostatic term of ours, relaxed 314 arrangements of a face on 1 cut between the layers of cations, with the inside held, and then 10 whole films. It also relaxed 15 starts made from the forms that like films take at another thickness or strain, in a smaller cell or in a like compound, or from its own with Hf and Zr exchanged. With steps from PET-MAD, r²SCAN+rVV10 relaxed 1 structure. No larger cell was searched, and no other phase unless this film or a like one fell into it. Every atom was free, with no symmetry. The other functionals' values are single points on that structure and on its crystal's. By our own marks, a film keeps its phase if at most a twentieth of its middle layers' bonds break, as few are new, and as vectors they lie within 0.35 Å of the crystal's on average. A bond that moves by over 1.2 Å counts as broken.", "known_errors": ["r²SCAN+rVV10's bare surface energies, as means over Wulff shapes, against 17 measured on oxides, nearly all by calorimetry on powders: 28% off on average (our mark is 25%), and 7 are too large in size; the changes between them are 79% off (mark 50%), and 37 of 49 go the right way. This missed our marks. The measurements disagree too: monoclinic ZrO2 has 3.45 J/m² by its heat of solution (Radha et al., 2009), and 1.93 by that of adsorbing water (Drazin and Castro, 2015).", "r²SCAN+rVV10's shifts of the outer atoms, against 18 from diffraction on TiO2, Al2O3, MgO and ZnO: 64% off on average (our mark is 40%), and 12 are too large in size; 16 of 18 have the right sign. This missed our marks.", "The crystals' ionisation energies in HSE06, one-shot or self-consistent, against 9 from photoemission on oxides and GaN: 7% off on average (our mark is 10%), and 3 are too large in size; the changes between them are 71% off (mark 50%), and 24 of 27 go the right way. This missed our marks.", "A search with twice the effort, from another seed, found a lower form, by over 0.02 J/m², in 0 of 40 bare films that keep their phase. The largest gain was 0.00 J/m², or 0% of their mean surface energy.", "The records give the forms so found, but a film with no such start may have missed as much.", "In PBEsol, Quantum ESPRESSO's energies for each area differ from VASP's by 1.1% on average, in 82 of our bare films.", "On average over the 306 of our bare Hf0.5Zr0.5O2 films that had both, one-shot HSE06 differs from self-consistent HSE06 by 0.2% in the energy for each area, +0.05 eV (+0.6%) in the ionisation energy and +0.13 eV (+2.4%) in the gap."], "thickness_at_the_crystal's_density_nm": 1.31, "r²SCAN+rVV10_phase": "Of the 28 bonds that its middle has as cut, it has broken 0, and it has made 0 new. As vectors they lie 0.16 Å from the crystal's. The coordination there is 6.3. So it keeps its phase.", "energies": {"about": "The film's energy over that of its crystal, for the area of its two faces, so it's their mean.", "surface_energy_J_per_m2": {"r²SCAN+rVV10": 1.857, "r²SCAN": 1.586, "PBEsol": 1.531, "LDA": 1.812, "one-shot HSE06": 1.437, "HSE06": 1.434, "spread_as_percent_of_the_main_value": 23}, "the_compound's_usual_phase": "monoclinic (P2₁/c)", "the_film's_energy_over_that_phase's_crystal_meV_per_cation": {"r²SCAN+rVV10": 630.0, "r²SCAN": 559.5, "PBEsol": 542.6, "LDA": 620.0, "one-shot HSE06": 523.4, "HSE06": 523.0}, "its_own_crystal's_part_of_that_meV_per_cation": {"r²SCAN+rVV10": 38.7, "r²SCAN": 54.6, "PBEsol": 55.2, "LDA": 43.3, "one-shot HSE06": 66.1, "HSE06": 66.5}}, "r²SCAN+rVV10_stress": {"about": "The film's stress beyond its crystal's, as the mean of its two faces. It's positive where a face would shrink, and x is along the cell's first axis.", "surface_stress_N_per_m": {"xx": 1.02, "yy": 0.93, "xy": 0.2}}, "r²SCAN+rVV10_polarisation": {"the_crystal's_bound_charge_by_formal_charges": "0.04 e on each face of the cell (3 μC/cm²), positive on the top", "cations'_mean_shift_against_the_anions_along_x_y_and_the_normal_A": {"in_the_crystal": [0.0, -0.288, 0.015], "in_the_film's_middle": [-0.008, -0.215, 0.006]}, "about_that_shift": "The film's is the crystal's, plus the mean change in each middle cation's offset from the centre of the 8 anions that are its nearest in the unstrained crystal. ", "that_shift_in_the_middle_along_the_crystal's_as_percent_of_it": 75}, "levels_eV": {"the_top's_vacuum_over_the_bottom's": {"r²SCAN+rVV10": -0.13, "r²SCAN": -0.13, "PBEsol": -0.12, "LDA": -0.11, "HSE06": -0.12}, "about_the_edges": "Against the vacuum beside each face. The film's own edges are its last filled and first empty levels, wherever in the film they lie. The crystal's edges are those of the bulk, placed by the mean potential at the middle layers' cations, so they leave out surface states and confinement.", "the_film's_own_edges": {"r²SCAN+rVV10": {"top": {"ionisation_energy": 7.46, "electron_affinity": 3.49}, "bottom": {"ionisation_energy": 7.59, "electron_affinity": 3.62}, "gap": 3.96}, "one-shot HSE06": {"top": {"ionisation_energy": 8.23, "electron_affinity": 3.03}, "bottom": {"ionisation_energy": 8.36, "electron_affinity": 3.16}, "gap": 5.2}, "HSE06": {"top": {"ionisation_energy": 8.19, "electron_affinity": 3.1}, "bottom": {"ionisation_energy": 8.31, "electron_affinity": 3.22}, "gap": 5.09}}, "the_crystal's_edges": {"r²SCAN+rVV10": {"top": {"ionisation_energy": 7.81, "electron_affinity": 3.33}, "bottom": {"ionisation_energy": 7.94, "electron_affinity": 3.45}, "gap": 4.49}, "one-shot HSE06": {"top": {"ionisation_energy": 8.56, "electron_affinity": 2.86}, "bottom": {"ionisation_energy": 8.69, "electron_affinity": 2.99}, "gap": 5.71}, "HSE06": {"top": {"ionisation_energy": 8.56, "electron_affinity": 2.95}, "bottom": {"ionisation_energy": 8.69, "electron_affinity": 3.07}, "gap": 5.62}}}, "r²SCAN+rVV10_structure": {"about": "Coordinations are Hoppe's effective ones, with their weighted bond lengths. An anion's charge is Bader's, with its hydrogens'. A face's anions are those down to 1.2 Å under its outer layer of cations.", "space_group_within_0.05_A": "P1", "its_cut_leaves_two_like_faces": true, "the_crystal": {"coordination": 6.8, "bond_A": 2.139, "bader_charge_e": 2.67, "anions": ["4 O on 3 cations at 2.11 Å, -1.33 e", "4 O on 4 cations at 2.18 Å, -1.34 e"]}, "layers_of_cations_from_the_top": {"coordination": [4.8, 6.0, 6.3, 6.0, 4.8], "bond_A": [2.05, 2.108, 2.12, 2.11, 2.048], "bader_charge_e": [2.59, 2.66, 2.67, 2.66, 2.59]}, "spacings_between_them_A": [2.656, 2.654, 2.655, 2.666], "their_changes_from_the_crystal's_percent": [1.2, 1.1, 1.2, 1.6], "each_face's_anions_and_any_foreign_ones_inside": {"top": ["2 O on 2 cations at 2.02 Å, -1.27 e", "1 O on 3 cations at 2.09 Å, -1.31 e", "1 O on 4 cations at 2.24 Å, -1.34 e"], "bottom": ["2 O on 2 cations at 2.02 Å, -1.27 e", "1 O on 3 cations at 2.08 Å, -1.31 e", "1 O on 4 cations at 2.23 Å, -1.35 e"]}, "cell_A": [[5.039, 0.0, 0.0], [0.0, 5.061, 0.0], [0.0, 0.0, 26.6]], "fractional_positions": {"O": "0.5069 0.9786 0.7376; 0.9917 0.5025 0.7312; 0.0393 0.0408 0.6684; 0.5156 0.4799 0.6622; 0.5243 0.9869 0.6398; 0.0435 0.5518 0.6293; 0.9512 0.0731 0.5690; 0.4751 0.4868 0.5588; 0.4723 0.9919 0.5421; 0.9450 0.5757 0.5282; 0.0527 0.0822 0.4698; 0.5285 0.4924 0.4585; 0.5284 0.9960 0.4420; 0.0575 0.5793 0.4285; 0.9566 0.0737 0.3696; 0.4832 0.4933 0.3606; 0.4791 0.9958 0.3383; 0.9606 0.5594 0.3293; 0.9958 0.0241 0.2675; 0.4917 0.4895 0.2624", "Hf": "0.7420 0.2271 0.7014; 0.2647 0.2350 0.6047; 0.7356 0.2406 0.5053; 0.2633 0.2470 0.4053; 0.7395 0.2574 0.3038", "Zr": "0.2555 0.7396 0.6976; 0.7450 0.7406 0.5945; 0.2617 0.7437 0.4943; 0.7424 0.7477 0.3947; 0.2529 0.7489 0.2958"}}, "run_times": ["a crystal's r²SCAN+rVV10 relaxation in VASP, with steps from PET-MAD, 5 runs (12 to 24 atoms): 246 to 776 s each on 16 vCPUs (AMD EPYC, Intel Xeon).", "a search of the faces with the learned potential PET-MAD, 2 runs (30 atoms): 160 to 307 s each on 16 vCPUs (AMD EPYC, Intel Xeon).", "a film's r²SCAN+rVV10 relaxation in VASP, with steps from PET-MAD (30 atoms): 338 s on 16 vCPUs (Intel Xeon).", "relaxations with the learned potential PET-MAD, 2 runs (30 atoms): 40 to 44 s each on 8 vCPUs (AMD EPYC).", "a film's single points in VASP, in r²SCAN+rVV10, r²SCAN, PBEsol and the LDA, with Bader's charges by critic2 (30 atoms): 622 s on 16 vCPUs (AMD EPYC).", "a film's one-shot HSE06 single point in VASP, after one in r²SCAN+rVV10 (30 atoms): 245 s on 16 vCPUs (AMD EPYC).", "a film's HSE06 single point in VASP, after one in r²SCAN+rVV10 (30 atoms): 2,769 s on 16 vCPUs (AMD EPYC).", "a crystal's single points in VASP, in r²SCAN+rVV10, r²SCAN, PBEsol and the LDA, with Bader's charges by critic2 (12 atoms): 170 s on 8 vCPUs (AMD EPYC).", "a crystal's one-shot HSE06 single point in VASP, after one in r²SCAN+rVV10, 3 runs (12 atoms): 130 to 210 s each on 8 vCPUs (AMD EPYC).", "a crystal's HSE06 single point in VASP, after one in r²SCAN+rVV10 (12 atoms): 836 s on 16 vCPUs (AMD EPYC).", "a crystal's single points in VASP, in r²SCAN+rVV10, r²SCAN, PBEsol and the LDA, with Bader's charges by critic2, 2 runs (12 atoms): 169 to 322 s each on 16 vCPUs (AMD EPYC).", "a crystal's HSE06 single point in VASP, after one in r²SCAN+rVV10, 2 runs (12 atoms): 929 to 1,161 s each on 32 vCPUs (AMD EPYC)."]}